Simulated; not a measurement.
{"formula": "Ti2Nb5Rh", "space_group": "Pbam", "property": "plasma frequency and Fermi velocity", "method": {"name": "r²SCAN", "program": "The DFT code and BoltzTraP2 26.3.1", "known_error": "In our tests on 28 metals, its plasma frequencies missed the measured ones by 13% in the median and were mostly too high, most of all in the magnets Fe and FeSn, at 1.7 and 2.6 times the measured."}, "notes": ["BoltzTraP2 interpolated the bands from 2320 irreducible k-points. The sums over the Fermi surface are at 300 K, without spin–orbit coupling. The plasma frequency is Drude's, unscreened. All electrons are taken to have one mean free path λ, which isn't calculated. Correlations that make electrons heavier are left out."], "values": {"plasma_frequency_eV": 4.99, "rms_fermi_velocity_1e5_m_per_s": 3.7, "resistivity_times_mean_free_path_1e-16_ohm_m2": 7.8, "lowest_plasma_frequency_eV": 3.58, "highest_plasma_frequency_eV": 5.87, "resistivity_times_mean_free_path_along_best_axis_1e-16_ohm_m2": 5.55, "resistivity_times_mean_free_path_along_worst_axis_1e-16_ohm_m2": 15.2}, "structure": {"cell": {"a": 6.464, "b": 13.024, "c": 3.24}, "sites": [["Ti", "4g", 0.2312, 0.3811, 0], ["Nb", "2b", 0, 0, 0.5], ["Nb", "4g", 0.2408, 0.1247, 0], ["Nb", "4h", 0.0176, 0.7501, 0.5], ["Rh", "2d", 0, 0.5, 0.5]], "relaxed_in": "r²SCAN", "starting_structure": "a calculated one from the Alexandria database"}, "ground_state": {"method": "r²SCAN", "program": "dft", "energy_above_hull_meV_per_atom": 67, "magnetic_order": "none"}, "notes_on_the_results": {"notes": ["The plasma frequency is 5.87 eV along c, 5.23 along a and 3.58 along b, with a root mean square of 4.99. On their own k-mesh, these sums have 1.19 states per eV and atom at the Fermi level.", "The resistivity times λ is 5.55 × 10⁻¹⁶ Ω m² along c, 7.21 along a and 15.2 along b, with a harmonic mean of 7.80."]}, "run_times": {"this_property": ["r²SCAN single point with band energies, 12 runs (16 atoms, 180 k-points): from 24 s to 96 s (both of those: bands at 436 k-points) on 16 vCPUs, summing to 11 min.", "BoltzTraP2, band interpolation and Boltzmann transport, 5 runs (16 atoms): from 5 s (17 bands, 64 irreducible k-points) to 46 s (18 bands, 2,320 irreducible k-points) on 4 vCPUs (AMD EPYC), summing to 70 s.", "Together these used 3.0 vCPU-hours."]}}